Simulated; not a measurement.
{"formula": "MoFe3Ni12", "space_group": "P4/mmm", "property": "magnetic ground state among collinear orders", "method": {"name": "r²SCAN", "program": "dft", "known_error": "On metals of V to Ni other than oxides and halides in our tests, it told rightly whether a magnet has a net moment or is an antiferromagnet in 82 of 96, made strong magnets' net moments 14% too large on average, and gave moments to 13 of 22 that have no magnetic order. Its competing phases and elements may have used any of our builds. Put on one zero, their energies agreed within 0.13 meV per atom in nine of ten, but about one magnetic run in fifty ended in another state."}, "notes": ["The moments are spins alone, and a site's is that within a sphere whose radius is about 0.4 of its atom's shortest bond.", "A label such as Fe1 counts that element's sites, in the structure's order.", "Moments that are too large can reverse the polarisation's sign, as they do in iron.", "r²SCAN puts the magnetic metals Cr, Fe and Co too low in energy beside many of their compounds, so one that has been made can seem unstable, most of all where that element is among its competing phases.", "In our tests r²SCAN made most magnetic metals' net moments too large, a few by over half. A weak moment can be several times too large, and even a large one may not be real."], "caution": "Some of these results are doubtful; see the notes after them.", "values": {"magnetic_order": "ferromagnetic", "kind_of_order_is_decided_in_this_method": false, "net_moment_μB_per_formula_unit": 16.53, "magnetisation_T": 1.09, "site_moments_μB": {"Mo": 0.32, "Fe1": 3.22, "Fe2": 3.24, "Ni1": 0.09, "Ni2": 0.74, "Ni3": 0.77, "Ni4": 0.45, "Ni5": 0.79}, "spin_polarisation_at_fermi_level_percent": -27, "list_of_orders": [{"order": "parallel spins", "energy_meV_per_magnetic_atom": 0}, {"order": "spins opposed in none of the Fe1–Fe2 pairs at 3.47 Å, none of the Fe1–Fe1 pairs at 3.53 Å and all of the Fe2–Fe2 pairs at 7.24 Å", "energy_meV_per_magnetic_atom": 0.3}, {"order": "spins opposed in half of the Fe1–Fe2 pairs at 3.47 Å, none of the Fe1–Fe1 pairs at 3.53 Å and all of the Fe2–Fe2 pairs at 7.24 Å", "energy_meV_per_magnetic_atom": 36}, {"order": "spins opposed in all of the Fe1–Fe2 pairs at 3.47 Å, none of the Fe1–Fe1 pairs at 3.53 Å and none of the Fe2–Fe2 pairs at 7.24 Å", "energy_meV_per_magnetic_atom": 74}]}, "structure": {"cell": {"a": 3.532, "c": 14.17}, "sites": [["Mo", "1a", 0, 0, 0], ["Fe", "1b", 0, 0, 0.5], ["Fe", "2g", 0, 0, 0.2553], ["Ni", "1c", 0.5, 0.5, 0], ["Ni", "1d", 0.5, 0.5, 0.5], ["Ni", "2h", 0.5, 0.5, 0.2523], ["Ni", "4i", 0, 0.5, 0.1285], ["Ni", "4i", 0, 0.5, 0.3766]], "relaxed_in": "r²SCAN", "starting_structure": "a calculated one from the Alexandria database"}, "ground_state": {"method": "r²SCAN", "program": "dft", "energy_above_hull_meV_per_atom": 34}, "notes_on_the_results": {"notes": ["By their coarse meshes of k-points, the list's energies can be several meV off.", "The polarisation is averaged over about 0.1 eV, and is negative since it favours the minority spin.", "The magnetic order is undecided, since the lowest states are too close to rank with confidence. One of them has opposed spins and no net moment, and the values are for another.", "This is the lowest state found from 17 collinear starts. The list's distances and energies, per magnetic atom, are from rougher runs with fewer k-points, on the structure relaxed from parallel spins. With the two compared states relaxed and with the full k-points, the best other state lies 0.5 meV per magnetic atom higher. The list leaves out further states, from +50 up. The atoms that count as magnetic here are all of the Fe and 7/12 of the Ni."]}}